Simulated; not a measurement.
{"formula": "ThNiSn", "space_group": "F-43m", "property": "effective masses", "method": {"name": "r²SCAN without spin–orbit coupling or phonons, as the bare bands' conductivity masses, averaged over each edge's carriers at 300 K", "program": "The DFT code and BoltzTraP2 26.3.1", "known_error": "We have no test on the bands of thorium, whose masses depend strongly on the functional."}, "notes": ["The distance to the next band is the least at one k-point, among the states within 0.1 eV of the edge.", "Spin–orbit coupling splits a degenerate valence top, and in our tests on nine cubic crystals made the holes' density-of-states mass 1.8 times lighter.", "In reality an actinide's 5f bands are much changed by spin–orbit coupling and by correlation, which are left out, so the figures for any edge that is made of them are only a rough guide.", "Coordinates of k are in the reciprocal axes of the conventional cell.", "The remaining notes are on the crystal's structure and ground state.", "The ground state's two gaps alone don't show whether spin–orbit coupling has inverted the bands.", "In an intermetallic compound, boride, carbide or silicide of a transition metal, the gap in r²SCAN can be too wide as well as too narrow.", "With spin–orbit coupling a gap in r²SCAN is usually too narrow, unless the bands are inverted, so it needn't be nearer the real one than the gap without."], "caution": "Some of these results are doubtful; see the notes after them.", "values": {"electron_mass_mₑ": 0.4, "electron_density_of_states_mass_mₑ": 1.8, "effective_density_of_conduction_states_at_300_K_per_cm3": 5.8e+19, "conduction_bottom_at": "near k = (0.67, 0, 0)", "distance_to_the_next_conduction_band_eV": 1.81, "hole_mass_mₑ": 0.65, "hole_density_of_states_mass_mₑ": 3.3, "effective_density_of_valence_states_at_300_K_per_cm3": 1.5e+20, "valence_top_at": "X", "distance_to_the_next_valence_band_eV": 0.0}, "structure": {"cell": {"a": 6.561}, "sites": [["Th", "4a", 0, 0, 0], ["Ni", "4c", 0.25, 0.25, 0.25], ["Sn", "4b", 0.5, 0.5, 0.5]], "relaxed_in": "r²SCAN", "starting_structure": "a measured one from the Crystallography Open Database"}, "ground_state": {"method": "r²SCAN", "program": "dft", "energy_above_hull_meV_per_atom": 0, "magnetic_order": "none"}, "notes_on_the_results": {"notes": ["Spin–orbit coupling, which is left out, takes much of HSE06's gap, so the real masses may be far from these, and even several times lighter.", "Two bands meet at the valence top.", "Spin–orbit coupling may invert these bands, which would make these masses false.", "The remaining notes are on the crystal's structure and ground state.", "Learned potentials relaxed some other structures of this formula and put them higher, and DFT didn't calculate them, so one may still be lower."]}, "run_times": {"this_property": ["r²SCAN single point with band energies, 6 runs (3 atoms, 7×7×7 k-mesh): from 6 s (bands at 35 k-points) to 13 s (bands at 320 k-points) on 4 vCPUs (AMD EPYC), summing to 58 s.", "BoltzTraP2, band interpolation and Boltzmann transport (3 atoms, 4 bands, 647 irreducible k-points): 33 s on 4 vCPUs (Intel Xeon).", "Together these used 6.1 vCPU-minutes."]}}